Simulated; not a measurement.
{"formula": "LaOF", "space_group": "P4/nmm", "property": "point defect", "of": {"defect": "Co on La's site"}, "method": {"name": "DD-RSH-CAM supercell at one k-point, with the atoms held where r²SCAN left them after a search in PBEsol, and corrected for its size", "program": "VASP 6.6.1, with our DFT code for the band gap and the permittivities, and pydefect 0.10.1 for the correction", "known_error": "Only four levels of V to Ni in semiconductors were checked, which were 0.5 eV from measured ones on average and up to 1.2."}, "notes": ["Charges from +2 to −4 were calculated, in a supercell of 48 atoms whose images lie 10.0 Å apart. There, at one mean-value k-point, away from Γ, VASP relaxed 34 defect structures with PBEsol, and then, with r²SCAN, the best at each charge that the defect held. A relaxation stops, often at its first step in the second functional, once it is predicted to gain under 4 meV more in the first or 8 meV in the second, and that gain is counted. One that runs out of steps may have up to 50 meV left. The size correction (after Kumagai and Oba) uses a static permittivity of 11.1 to 15.7 by axis.", "An electron that might trap itself beside it wasn't sought. Places off the site weren't searched at a charge of 0, and so small an ion may lie lower at one. Only the nearest neighbours are listed, so longer bonds may be left out.", "In our tests on nine oxides of Zn, Cd or main-group metals, DD-RSH-CAM's gap was always wider than the measured one, by 0.7 eV on average. So this gap may be too wide, and levels may lie nearer one edge or both than is given.", "The remaining notes are on the crystal's structure and ground state.", "The gap in r²SCAN is typically 20 to 30% too narrow, by our tests."], "caution": "Some of these results are doubtful; see the notes after them.", "values": {"host_band_gap_eV": 8.06, "stable_charges": [1, 0, -1, -2, -4], "further_charges_may_be_stable": true, "transition_levels": [{"charges": "+1/0", "above_valence_band_eV": 1.59, "below_conduction_band_eV": 6.47}, {"charges": "0/-1", "above_valence_band_eV": 4.05, "below_conduction_band_eV": 4.01}, {"charges": "-1/-2", "above_valence_band_eV": 5.47, "below_conduction_band_eV": 2.59}, {"charges": "-2/-4", "above_valence_band_eV": 7.45, "below_conduction_band_eV": 0.6}]}, "structure": {"origin_choice": 2, "cell": {"a": 4.076, "c": 5.827}, "sites": [["La", "2c", 0.25, 0.25, 0.2156], ["O", "2a", 0.75, 0.25, 0], ["F", "2b", 0.75, 0.25, 0.5]], "relaxed_in": "r²SCAN", "starting_structure": "a calculated one from the Materials Project"}, "ground_state": {"method": "r²SCAN", "program": "our DFT code", "energy_above_hull_meV_per_atom": 0, "magnetic_order": "none"}, "notes_on_the_results": {"notes": ["VASP then ran DD-RSH-CAM on seven of the defect's structures and on the perfect cell, with the atoms held. Those are the states that were stable in r²SCAN or might become so, and the hybrid hasn't tested any other charge. The valence-band top is the perfect cell's highest level, moved by r²SCAN's step from its k-point to the true top, and the gap of 8.1 eV is DD-RSH-CAM's by our DFT code. DD-RSH-CAM's share of exact exchange falls from 100% at short range to 30% at long range, which is the inverse of the crystal's electronic permittivity, and is half way between at 0.3 Å.", "As the Fermi level rises through the gap, the defect's charge goes from +1 to 0, then −1, then −2, then −4. (+1/0) lies 1.59 eV above the valence-band top and 6.47 eV below the conduction-band bottom. (0/−1) lies 4.05 eV above the valence-band top and 4.01 eV below the conduction-band bottom. (−1/−2) lies 5.47 eV above the valence-band top and 2.59 eV below the conduction-band bottom. (−2/−4) lies 7.45 eV above the valence-band top and 0.60 eV below the conduction-band bottom. It takes more than one electron at once, but there the charge −3 lies 0.00 eV higher, so near that a negative U isn't shown.", "Counting from the valence-band top, the study from r²SCAN's energies, in HSE06's gap of 6.4 eV, has (+1/0) at 1.50 eV; (0/−1) at 2.99 eV; (−1/−2) at 4.28 eV; (−2/−3) at 5.51 eV; (−3/−4) at 6.00 eV. That puts (+1/0) 4.87 eV, (0/−1) 3.38 eV, (−1/−2) 2.08 eV, (−2/−3) 0.86 eV and (−3/−4) 0.37 eV below HSE06's conduction-band bottom.", "At a charge of 0, with two unpaired electrons and 91% of the atoms' spin on one Co, it has 4 O at 1.85 Å, where La had 4 O at 2.39 Å and 4 F at 2.63 Å (of which 4 F are now 3.73 Å away), and lies 1.1 Å off the site. At a charge of −1, with one unpaired electron and 91% of the atoms' spin on one Co, it has 4 O at 1.88 to 1.96 Å, where La had 4 O at 2.39 Å and 4 F at 2.63 Å (of which 4 F are now 3.78 Å away), and lies 1.2 Å off the site. At a charge of +1, with three unpaired electrons and 97% of the atoms' spin on one Co, it has 4 O at 1.79 Å, where La had 4 O at 2.39 Å and 4 F at 2.63 Å (of which 4 F are now 3.75 Å away), and lies 1.1 Å off the site. At a charge of −2, with two unpaired electrons and 94% of the atoms' spin on one Co, it has 4 O at 1.98 to 2.16 Å, where La had 4 O at 2.39 Å and 4 F at 2.63 Å (of which 4 F are now 3.79 to 3.82 Å away), and lies 1.2 Å off the site. At a charge of −4, with two unpaired electrons and 92% of the atoms' spin on one Co, it has 4 O at 2.13 Å, where La had 4 O at 2.39 Å and 4 F at 2.63 Å (of which 4 F are now 4.13 Å away), and lies 1.6 Å off the site.", "At a charge of −1, DD-RSH-CAM leaves a force of 0.9 eV/Å, net of any in the perfect cell, on an atom, so that state might gain up to some tenths of an eV by relaxing.", "Where Co has a partly filled d or f shell, its levels are less sure, since its structures and spins are r²SCAN's, and a hybrid too can misplace such a shell. Much of the conduction-band bottom lies on La, whose 4f levels r²SCAN misplaces, so the defect's levels are less sure than usual."]}, "run_times": {"this_property": ["Our DFT code, r²SCAN DFPT permittivity and Born charges with their ground state (6 atoms, 96 k-points, further k-points of its own for the field's response): 10 s on 4 vCPUs (Intel Xeon).", "Our DFT code, RPA@r²SCAN dielectric matrix at one q-point with its ground state (6 atoms, 4 k-points, 869 empty bands, 150 eV screening cutoff): 10 s on 4 vCPUs (AMD EPYC).", "Our DFT code, DD-RSH-CAM single point (6 atoms, 64 k-points): 12 s on 16 vCPUs (AMD EPYC).", "Our DFT code, DD-RSH-CAM's screened stand-in single point with band energies (6 atoms, 64 k-points, bands at 4 k-points): 28 s on 16 vCPUs (AMD EPYC).", "Our DFT code, r²SCAN single point (6 atoms, 96 k-points): 8 s on 4 vCPUs (Intel Xeon).", "Our DFT code, HSE06 single point with band energies (6 atoms, 64 k-points, bands at 4 k-points): 23 s on 16 vCPUs (AMD EPYC).", "Our DFT code, r²SCAN single point with band energies (6 atoms, 245 k-points, bands at 4 k-points): 9 s on 4 vCPUs (Intel Xeon).", "Our DFT code, r²SCAN DFPT Γ-point phonons, permittivity and Born charges with their ground state (6 atoms, 96 k-points, further k-points of its own for the field's response): 34 s on 4 vCPUs (Intel Xeon).", "pydefect, finite-size charge corrections, 46 runs: 1 to 4 s each on 4 vCPUs, summing to 2.0 min.", "Its runs, timed or not, include those on the perfect crystal, and the semilocal search for the defect's structures."]}}